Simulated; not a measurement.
{"material": "amorphous SiO₂/largely crystalline HfO₂ with an oxide layer of 75% Mo and 25% V", "family": "dipole layers between amorphous silica and largely crystalline hafnia", "design": {"dopant": "V", "codopant": "Mo", "share": 75}, "added_cations_1e14_per_cm2": {"Mo": 5.44, "V": 1.81}, "method": "Learned potentials made this structure. NEP89 quenched the two films, and PET-MAD relaxed them, and then, with every mass set to 25 u, melted the middle of the stack at 5000 K, held it at 3200 K for 4.5 ps, cooled it to 1400 K in 9 ps and then to 100 K, and relaxed it. r²SCAN at 500 eV (PAW, Γ point, dipole correction) then relaxed it for up to 12 steps, towards 0.12 eV/Å. Atoms tagged 0 stayed where the potentials put them, and those tagged 2 moved as one body. The undoped stacks' and crystalline oxides' values were calculated beforehand in the DFT code, with the same PAW files. A threshold shift is the vacuum step of a blank, which is the same stack with a layer of HfO₂, less this stack's.", "check_against_measurements": "This method missed its check: for six elements, differences between mean shifts were 0.32 V off, where 0.25 was allowed and predicting no change gives 0.44. That supports a large change's direction, and not its size. The other quantities are unchecked. No measured shift was compared for Mo. No measured shift was compared for V.", "limits": "There is no silicon channel, gate metal or fixed charge, and the layer was put at the interface by hand. The potentials have no explicit long-range electrostatics. PET-MAD's energies favour large dipoles more than r²SCAN's do, so it probably exaggerates differences between layers. The slab's free faces can set its gap. The melt's height is fixed by an assumed volume for each oxide, which the added thickness mostly repeats.", "note": "This is one small glass. Its step scatters from glass to glass by 0.6 to 1.2 V, depending on the layer, so only the mean of many is a prediction. A state's shares are as the DFT code divides it among the atoms, and another division would give other shares.", "zero_of_the_shifts": "The blank only adds HfO₂ to HfO₂, which should shift nothing, yet its vacuum step lies 0.26 ± 0.05 V from that of the stack with no layer, for an unknown cause. So the zero of these shifts is unsure by about that much, and those from the blank were mostly more negative than the measured ones. This layer's mean shift is negative from the blank and positive from the stack with no layer, so the calculation doesn't show which way it moves a threshold.", "threshold_shift_of_all_cells_V": {"mean": -0.216, "standard_error": 0.086, "cells": 121, "mean_from_the_stack_with_no_layer": 0.033}, "r2SCAN": {"vacuum_step_hafnia_less_silica_eV": -1.598, "slab_gap_eV": 2.446, "highest_filled_state_shares": {"O": 0.96, "Si": 0.03, "Hf": 0.01, "Mo": 0.0, "V": 0.0}, "lowest_empty_state_shares": {"O": 0.34, "Si": 0.01, "Hf": 0.02, "Mo": 0.28, "V": 0.35}, "threshold_shift_V": 0.632, "largest_force_left_eV_per_angstrom": 0.11, "dopants": {"Mo": {"effective_coordination_number": 3.87, "oxygen_bond_angstrom": 1.781, "share_of_its_oxygens_on_Si": 0.17, "share_of_its_oxygens_on_Hf": 0.46}, "V": {"effective_coordination_number": 3.43, "oxygen_bond_angstrom": 1.692, "share_of_its_oxygens_on_Si": 0.38, "share_of_its_oxygens_on_Hf": 0.25}}, "Si_O_Si_bridges": 42, "oxygens_on_one_Si": 12, "O_O_bonds": 0}, "HSE06_on_that_structure": {"vacuum_step_hafnia_less_silica_eV": -1.696, "slab_gap_eV": 3.607}, "structure_from_the_learned_potentials": {"cell_angstrom": [10.5, 10.5, 31.0], "elements": "O Si Si Si O O O Si O O O O O O O Si O O Si Si O O Si O O Si O O Si O Si O Si O Si O O O Si O O O O O Si Si O O O Si O O O O Si O O Si O O O O O Si O Si O Si Si Si O O O O Hf O O O Hf Hf O Hf O Hf Hf O O Hf O O O O Hf O O O O Hf Hf O O O Hf O O Hf O O O O Hf O Hf Hf O O Hf Hf Hf O O O O O O O O O Hf O O Hf Hf Hf Hf O O O O Hf O O O O Mo O Mo O O O O V O O O Mo O O O O O O O Mo Mo O O O V O O O O O Mo", "tags": "0001010110010101001110110111000101111000000100001001010101111010110001011212121111122222121211121222222211212221121212112122121111212212112221111111111111111111111111111111111", "positions_angstrom": [[7.743, 0.365, 5.704], [9.655, 6.299, 8.322], [7.18, 1.645, 6.579], [8.667, 6.008, 11.154], [1.966, 5.513, 5.906], [2.662, 3.799, 9.91], [10.245, 7.582, 7.537], [1.843, 9.298, 10.416], [1.452, 0.304, 10.995], [6.762, 8.245, 5.509], [7.498, 1.3, 8.157], [9.564, 10.451, 10.034], [8.402, 5.485, 7.672], [6.368, 2.969, 12.13], [0.429, 5.288, 8.244], [9.277, 10.281, 17.049], [3.124, 0.401, 6.93], [3.268, 7.054, 7.668], [9.628, 9.199, 11.079], [2.405, 3.979, 11.504], [7.112, 6.026, 10.761], [9.973, 4.476, 5.952], [5.664, 6.562, 11.077], [3.717, 7.636, 13.538], [5.882, 6.712, 7.497], [9.939, 3.354, 11.777], [5.644, 8.172, 11.186], [6.861, 10.402, 10.305], [1.796, 0.036, 7.8], [5.55, 1.588, 6.379], [4.544, 6.226, 8.255], [0.491, 8.417, 10.63], [3.195, 3.532, 8.346], [9.429, 6.561, 9.854], [3.827, 6.061, 13.145], [0.987, 9.459, 19.507], [9.201, 2.633, 13.03], [1.057, 1.199, 8.694], [6.973, 10.341, 8.706], [4.412, 6.795, 5.37], [4.245, 4.676, 7.872], [9.366, 8.758, 5.518], [4.045, 2.17, 8.455], [2.881, 5.453, 11.987], [7.913, 9.271, 6.098], [8.308, 4.665, 6.275], [7.144, 5.593, 5.471], [2.264, 9.379, 8.845], [3.309, 3.352, 18.105], [2.872, 6.86, 6.09], [5.365, 10.351, 8.348], [4.656, 6.267, 9.853], [7.734, 9.245, 7.747], [2.984, 8.766, 11.393], [6.051, 6.814, 5.885], [10.188, 2.381, 10.532], [7.751, 3.126, 6.249], [6.845, 9.201, 11.367], [8.203, 8.429, 10.909], [1.337, 8.588, 13.538], [9.275, 6.647, 12.515], [1.903, 3.441, 7.334], [8.901, 4.428, 11.252], [0.908, 4.65, 6.812], [0.888, 3.977, 12.068], [2.807, 8.873, 13.014], [0.64, 10.018, 6.829], [0.274, 8.526, 6.338], [4.538, 0.976, 7.497], [0.29, 1.012, 10.078], [1.712, 7.989, 5.7], [6.748, 9.759, 12.867], [10.225, 8.962, 16.922], [2.319, 5.759, 23.809], [10.139, 2.443, 21.535], [10.292, 2.264, 23.602], [0.558, 6.406, 14.946], [2.32, 9.26, 23.812], [5.031, 2.348, 21.535], [5.179, 5.739, 21.497], [0.774, 3.338, 16.958], [2.62, 4.08, 20.047], [0.969, 7.46, 21.963], [3.785, 9.258, 25.209], [6.45, 0.515, 24.107], [7.565, 2.267, 23.81], [5.037, 5.765, 23.625], [6.45, 7.513, 24.108], [6.783, 1.345, 14.423], [5.08, 0.512, 25.582], [5.508, 9.77, 19.717], [7.895, 4.015, 25.626], [7.59, 3.703, 19.84], [1.542, 5.775, 20.071], [1.054, 3.995, 21.902], [7.562, 9.265, 23.812], [3.802, 4.178, 21.628], [3.785, 2.258, 25.209], [9.042, 2.264, 25.19], [10.334, 7.514, 25.557], [7.894, 0.516, 25.625], [10.29, 5.763, 23.602], [3.784, 5.759, 25.207], [5.037, 9.264, 23.626], [3.871, 7.323, 21.313], [7.142, 0.352, 19.743], [2.637, 7.508, 25.626], [6.163, 2.256, 19.819], [2.637, 4.009, 25.625], [5.08, 7.51, 25.583], [1.205, 0.509, 24.09], [2.636, 0.522, 17.926], [2.172, 7.836, 20.385], [1.205, 4.008, 24.087], [8.068, 9.14, 20.475], [2.637, 0.508, 25.63], [10.449, 5.78, 21.447], [9.042, 5.762, 25.19], [1.952, 0.582, 20.222], [3.367, 2.018, 20.444], [10.335, 4.01, 25.558], [9.414, 6.694, 19.601], [10.332, 0.513, 25.558], [5.08, 4.012, 25.584], [6.264, 7.566, 21.89], [5.038, 2.265, 23.626], [2.042, 5.625, 17.108], [5.989, 0.527, 21.934], [4.97, 9.154, 21.477], [6.916, 5.642, 20.347], [2.32, 2.257, 23.812], [1.631, 9.2, 17.562], [1.204, 7.51, 24.088], [9.041, 9.263, 25.19], [9.969, 7.917, 13.809], [7.564, 5.764, 23.811], [6.316, 3.886, 21.931], [10.415, 0.881, 17.542], [7.895, 7.513, 25.624], [6.45, 4.014, 24.108], [10.29, 9.263, 23.602], [8.565, 1.715, 20.566], [9.129, 4.209, 21.087], [0.895, 0.847, 21.836], [3.614, 1.91, 17.132], [8.227, 8.402, 14.726], [2.188, 6.41, 15.638], [0.888, 2.557, 19.666], [6.658, 4.522, 18.049], [3.142, 2.762, 12.388], [8.72, 0.241, 15.609], [10.438, 2.575, 18.06], [4.852, 6.301, 16.789], [3.346, 10.38, 13.438], [3.063, 9.704, 21.086], [8.008, 7.362, 20.428], [7.135, 4.214, 14.438], [5.962, 9.559, 15.651], [4.366, 5.408, 19.514], [6.632, 7.419, 18.699], [2.706, 7.897, 18.498], [5.289, 5.887, 12.507], [2.435, 8.161, 15.978], [7.363, 2.828, 13.489], [7.248, 9.961, 14.664], [3.314, 2.073, 15.348], [8.952, 3.34, 18.345], [8.056, 10.398, 18.085], [2.774, 1.552, 13.64], [5.232, 1.52, 17.288], [1.224, 1.481, 13.788], [8.759, 6.999, 21.963], [3.346, 5.367, 14.554], [9.619, 9.533, 12.644], [5.655, 5.977, 18.239]]}, "structure_after_r2SCAN": {"cell_angstrom": [10.5, 10.5, 31.0], "elements": "O Si Si Si O O O Si O O O O O O O Si O O Si Si O O Si O O Si O O Si O Si O Si O Si O O O Si O O O O O Si Si O O O Si O O O O Si O O Si O O O O O Si O Si O Si Si Si O O O O Hf O O O Hf Hf O Hf O Hf Hf O O Hf O O O O Hf O O O O Hf Hf O O O Hf O O Hf O O O O Hf O Hf Hf O O Hf Hf Hf O O O O O O O O O Hf O O Hf Hf Hf Hf O O O O Hf O O O O Mo O Mo O O O O V O O O Mo O O O O O O O Mo Mo O O O V O O O O O Mo", "tags": "0001010110010101001110110111000101111000000100001001010101111010110001011212121111122222121211121222222211212221121212112122121111212212112221111111111111111111111111111111111", "positions_angstrom": [[7.743, 0.365, 5.704], [9.655, 6.299, 8.322], [7.18, 1.645, 6.579], [8.779, 5.999, 11.162], [1.966, 5.513, 5.906], [2.734, 3.796, 9.932], [10.245, 7.582, 7.537], [1.911, 9.299, 10.434], [1.487, 0.297, 10.991], [6.762, 8.245, 5.509], [7.498, 1.3, 8.157], [9.649, 10.337, 9.954], [8.402, 5.485, 7.672], [6.52, 3.038, 12.57], [0.429, 5.288, 8.244], [9.788, 10.124, 17.141], [3.124, 0.401, 6.93], [3.268, 7.054, 7.668], [9.706, 9.149, 11.066], [2.556, 3.918, 11.538], [7.213, 5.994, 10.809], [9.973, 4.476, 5.952], [5.763, 6.56, 11.074], [3.748, 7.619, 13.532], [5.882, 6.712, 7.497], [10.045, 3.318, 11.824], [5.736, 8.164, 11.252], [6.905, 10.375, 10.318], [1.796, 0.036, 7.8], [5.55, 1.588, 6.379], [4.544, 6.226, 8.255], [0.602, 8.364, 10.714], [3.195, 3.532, 8.346], [9.472, 6.595, 9.846], [3.95, 6.046, 13.166], [1.691, 9.364, 19.743], [9.39, 2.754, 13.196], [1.057, 1.199, 8.694], [6.973, 10.341, 8.706], [4.412, 6.795, 5.37], [4.245, 4.676, 7.872], [9.366, 8.758, 5.518], [4.045, 2.17, 8.455], [2.946, 5.4, 12.081], [7.913, 9.271, 6.098], [8.308, 4.665, 6.275], [7.144, 5.593, 5.471], [2.264, 9.379, 8.845], [3.985, 3.28, 18.304], [2.872, 6.86, 6.09], [5.365, 10.351, 8.348], [4.741, 6.286, 9.852], [7.734, 9.245, 7.747], [3.094, 8.821, 11.391], [6.051, 6.814, 5.885], [10.098, 2.243, 10.645], [7.751, 3.126, 6.249], [6.934, 9.204, 11.425], [8.267, 8.411, 10.946], [1.514, 8.854, 13.615], [9.455, 6.652, 12.483], [1.903, 3.441, 7.334], [9.076, 4.432, 11.255], [0.908, 4.65, 6.812], [1.044, 3.799, 12.066], [2.975, 8.958, 13.015], [0.64, 10.018, 6.829], [0.274, 8.526, 6.338], [4.538, 0.976, 7.497], [0.306, 0.965, 10.078], [1.712, 7.989, 5.7], [6.927, 9.699, 12.964], [10.686, 8.772, 17.204], [3.16, 5.611, 23.992], [10.972, 2.274, 21.719], [11.133, 2.115, 23.785], [0.86, 6.466, 14.813], [3.16, 9.111, 23.995], [5.856, 2.207, 21.716], [6.045, 5.604, 21.658], [1.675, 3.029, 17.152], [3.429, 3.912, 20.264], [1.816, 7.299, 22.125], [4.626, 9.11, 25.392], [7.29, 0.367, 24.29], [8.406, 2.118, 23.993], [5.878, 5.616, 23.808], [7.29, 7.365, 24.291], [7.23, 1.216, 14.644], [5.921, 0.364, 25.765], [6.342, 9.541, 19.935], [8.736, 3.867, 25.809], [8.43, 3.531, 20.037], [2.378, 5.61, 20.235], [1.903, 3.836, 22.073], [8.403, 9.116, 23.996], [4.667, 4.038, 21.795], [4.626, 2.109, 25.392], [9.883, 2.115, 25.373], [11.175, 7.365, 25.74], [8.735, 0.368, 25.808], [11.131, 5.614, 23.785], [4.625, 5.61, 25.39], [5.878, 9.115, 23.809], [4.7, 7.15, 21.396], [7.926, 0.186, 20.001], [3.478, 7.359, 25.809], [6.974, 2.098, 20.008], [3.478, 3.86, 25.808], [5.921, 7.361, 25.766], [2.046, 0.36, 24.273], [3.214, 0.46, 18.059], [2.973, 7.68, 20.493], [2.046, 3.86, 24.27], [8.982, 8.993, 20.619], [3.478, 0.36, 25.813], [11.28, 5.636, 21.62], [9.883, 5.614, 25.373], [2.771, 0.414, 20.42], [4.179, 1.861, 20.656], [11.176, 3.862, 25.741], [10.335, 6.574, 19.732], [11.173, 0.365, 25.741], [5.921, 3.864, 25.767], [7.088, 7.417, 22.09], [5.879, 2.117, 23.81], [2.196, 5.674, 17.088], [6.815, 0.369, 22.116], [5.765, 8.963, 21.685], [7.776, 5.481, 20.51], [3.161, 2.109, 23.995], [2.103, 9.134, 17.747], [2.045, 7.361, 24.271], [9.882, 9.114, 25.373], [10.228, 7.927, 13.733], [8.405, 5.615, 23.994], [7.167, 3.73, 22.11], [11.022, 0.683, 17.547], [8.736, 7.365, 25.807], [7.29, 3.866, 24.291], [11.131, 9.115, 23.785], [9.38, 1.564, 20.776], [9.99, 4.044, 21.247], [1.757, 0.702, 22.052], [4.111, 1.876, 17.215], [8.524, 8.23, 14.743], [2.434, 6.464, 15.635], [1.65, 2.313, 19.846], [7.536, 4.302, 18.24], [3.386, 2.763, 12.416], [9.186, -0.034, 15.692], [11.233, 2.316, 18.221], [5.8, 6.095, 16.965], [3.673, 10.408, 13.413], [3.872, 9.511, 21.232], [8.896, 7.22, 20.505], [7.393, 4.104, 14.931], [6.363, 9.426, 15.783], [5.248, 5.265, 19.663], [7.589, 7.245, 18.858], [3.262, 7.799, 18.563], [5.387, 5.876, 12.5], [2.779, 8.178, 16.043], [7.618, 2.828, 13.838], [7.6, 9.817, 14.74], [3.812, 2.037, 15.412], [9.839, 3.201, 18.528], [8.653, 10.39, 18.237], [3.146, 1.577, 13.728], [5.721, 1.45, 17.305], [1.608, 1.5, 13.968], [9.557, 6.774, 22.078], [3.65, 5.395, 14.642], [9.728, 9.55, 12.62], [6.571, 5.782, 18.422]]}, "run_times": ["melt and quench of 2 cells with the learned potential PET-MAD, 64 runs (175 atoms): 3,344 to 6,126 s each on 4 vCPUs (AMD EPYC, Intel Xeon).", "r²SCAN relaxation, 128 runs (175 atoms): 108 to 1,922 s each on 16 vCPUs (AMD EPYC, Intel Xeon).", "HSE06 single point, 3 runs (175 atoms): 608 to 1,364 s each on 16 vCPUs (AMD EPYC, Intel Xeon)."]}